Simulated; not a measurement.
{"formula": "Na2Se", "space_group": "Fm-3m", "property": "point defect", "of": {"defect": "N on Se's site"}, "method": {"name": "HSE06 supercell at one k-point, with the atoms held where r²SCAN+rVV10 left them after a search in PBEsol, and corrected for its size, with a higher spin's energy counted from its closed shell's by a second code", "program": "VASP 6.6.1, with our DFT code for the band gap and the permittivities, our DFT code for the energy of a higher spin against its closed shell, and pydefect 0.10.1 for the correction", "known_error": "Only two deep acceptors' levels were checked, which were 0.06 and 0.13 eV deeper than measured. None of those checks against measurement had a state whose energy was counted from its closed shell's by a second code, as one is here."}, "notes": ["Charges from +3 to −1 were calculated, in a supercell of 48 atoms whose images lie 11.7 Å apart. There, at one mean-value k-point, away from Γ, VASP relaxed 19 defect structures with PBEsol, and then, with r²SCAN+rVV10, the best at each charge that the defect held. A relaxation stops, often at its first step in the second functional, once it is predicted to gain under 4 meV more in the first or 8 meV in the second, and that gain is counted. One that runs out of steps may have up to 50 meV left. The size correction (after Kumagai and Oba) uses a static permittivity of 6.3.", "The remaining notes are on the crystal's structure and ground state.", "The gap in r²SCAN+rVV10 is typically 20 to 30% too narrow, by our tests."], "caution": "Some of these results are doubtful; see the notes after them.", "structure": {"cell": {"a": 6.751}, "sites": [["Na", "8c", 0.25, 0.25, 0.25], ["Se", "4a", 0, 0, 0]], "relaxed_in": "r²SCAN+rVV10", "starting_structure": "a measured one from the Crystallography Open Database"}, "values": {"host_band_gap_eV": 3.04, "stable_charges": [3, 2, 1, 0, -1], "transition_levels": [{"charges": "+3/+2", "above_valence_band_eV": 0.09, "below_conduction_band_eV": 2.95}, {"charges": "+2/+1", "above_valence_band_eV": 0.45, "below_conduction_band_eV": 2.6}, {"charges": "+1/0", "above_valence_band_eV": 1.09, "below_conduction_band_eV": 1.95}, {"charges": "0/-1", "above_valence_band_eV": 2.46, "below_conduction_band_eV": 0.59}]}, "ground_state": {"method": "r²SCAN+rVV10", "program": "our DFT code", "energy_above_hull_meV_per_atom": 0, "magnetic_order": "none"}, "notes_on_the_results": {"notes": ["VASP then ran HSE06 on five of the defect's structures and on the perfect cell, with the atoms held. Those are the states that were stable in r²SCAN or might become so, and the hybrid hasn't tested any other charge. The valence-band top is the perfect cell's highest level, moved by r²SCAN's step from its k-point to the true top, and the gap of 3.0 eV is HSE06's by our DFT code.", "As the Fermi level rises through the gap, the defect's charge goes from +3 to +2, then +1, then 0, then −1. (+3/+2) lies 0.09 eV above the valence-band top and 2.95 eV below the conduction-band bottom. (+2/+1) lies 0.45 eV above the valence-band top and 2.60 eV below the conduction-band bottom. (+1/0) lies 1.09 eV above the valence-band top and 1.95 eV below the conduction-band bottom. (0/−1) lies 2.46 eV above the valence-band top and 0.59 eV below the conduction-band bottom.", "At a charge of −1, it has 8 Na at 2.59 Å, where Se had 8 Na at 2.92 Å. At a charge of 0, with one unpaired electron and 95% of the atoms' spin on one N, it has 8 Na at 2.73 Å, where Se had 8 Na at 2.92 Å. At a charge of +1, with two unpaired electrons and 96% of the atoms' spin on one N, it has 8 Na at 2.90 to 2.99 Å, where Se had 8 Na at 2.92 Å. At a charge of +2, with one unpaired electron and 78% of the atoms' spin on one N, it has 1 Se at 1.85 Å and 2 Na at 2.34 Å, where Se had 8 Na at 2.92 Å (of which 6 Na are now 4.51 to 5.84 Å away), and lies 3.8 Å off the site. At a charge of +3, with two unpaired electrons and 86% of the atoms' spin on one N and one Se, it has 1 Se at 1.76 Å and 2 Na at 2.43 Å, where Se had 8 Na at 2.92 Å (of which 6 Na are now 4.74 to 5.73 Å away), and lies 4.0 Å off the site.", "Where a closed shell's last filled and first empty orbitals lay close in energy and were at least partly localised, our DFT code relaxed it in r²SCAN+rVV10 both without spin and as a triplet. For the charge of +3, where they lay 0.00 eV apart, the triplet was then relaxed in VASP too, and there it lies 0.74 eV lower than the closed shell, and so takes its place. Our DFT code then ran HSE06 on both spins, each held at its own structure in r²SCAN+rVV10. The higher spin's energy is VASP's for the closed shell plus our DFT code's difference, and its atoms' spins are our DFT code's, by Hirshfeld's partition. In HSE06 the triplet at +3 is 0.74 eV lower than the closed shell, and takes its place. No state with opposed spins and no net moment was sought.", "At a charge of +3, HSE06 leaves a force of 0.9 eV/Å, net of any in the perfect cell, on an atom, so that state might gain up to some tenths of an eV by relaxing.", "Where this defect's charge is +3, an atom has left its site, or a carrier lies some way off, so the defect has no clear centre. The size correction's point charge is then put at whichever of several places, among the defect's parts, makes the correction largest. One point charge describes so extended a defect only roughly, so that energy and its levels are less sure.", "That near the valence-band top, and at so high a charge, (+3/+2) may not lie in the gap at all, given the error of the correction for the cell's size.", "Each charge's spin was chosen at a k-point that splits degenerate levels, and in PBEsol unless another came close there or a triplet was run as above, so a higher one may be the true one. At a charge of +2 and +3 it has moved so far that it is really an interstitial beside a vacancy. Only the nearest neighbours are listed, so longer bonds may be left out.", "In the study in r²SCAN, the last hole at a charge of +3 and +2 is bound hardly more deeply, if at all, than one that traps itself in the perfect crystal, which gains 0.22 eV with its self-interaction avoided. So it may belong or pass to the host, and those charges may not be stable. HSE06 often makes so wide a gap too narrow, by a few tenths of an eV or, in the widest, by over 2 eV, so levels may lie further from one edge or both than is given, and one just inside the true gap may be missed.", "The remaining notes are on the crystal's structure and ground state.", "Learned potentials relaxed some other structures of this formula and put them higher, and DFT didn't calculate them, so one may still be lower."]}, "run_times": {"this_property": ["Our DFT code, r²SCAN single point, 2 runs (3 atoms): 4 s (5×5×5 k-mesh) and 5 s (8×8×8 k-mesh) on 4 vCPUs (AMD EPYC).", "Our DFT code, r²SCAN single point with band energies, 2 runs (3 atoms, 5×5×5 k-mesh): 5 s (bands at 9 k-points) and 6 s (bands at 47 k-points) on 4 vCPUs (AMD EPYC).", "Our DFT code, HSE06 single point with band energies (3 atoms, 5×5×5 k-mesh, bands at 1 k-point): 8 s on 16 vCPUs (AMD EPYC).", "Our DFT code, r²SCAN single point with band energies (3 atoms, 6×6×6 k-mesh, bands at 4 k-points): 6 s on 4 vCPUs (AMD EPYC).", "Our DFT code, r²SCAN DFPT Γ-point phonons, permittivity and Born charges with their ground state (3 atoms, 6×6×6 k-mesh, further k-points of its own for the field's response): 21 s on 4 vCPUs (AMD EPYC).", "pydefect, finite-size charge corrections, 27 runs: 1 to 4 s each on 4 vCPUs (AMD EPYC), summing to 59 s.", "Our DFT code, r²SCAN+rVV10 relaxation of a supercell's atoms, to compare its spins, 2 runs (48 atoms, 1 k-point): 3.2 min (2 steps) and 6.8 min (spin-polarised, 3 steps) on 4 vCPUs (Intel Xeon).", "Our DFT code, HSE06 single point of a supercell, to compare its spins, 2 runs (48 atoms, 1 k-point): 8.1 min and 9.4 min (spin-polarised) on 4 vCPUs (Intel Xeon).", "Its runs, timed or not, include those on the perfect crystal, and the semilocal search for the defect's structures."]}}